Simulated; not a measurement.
{"formula": "Na2LaBiTe4", "space_group": "P2/m", "property": "refractive index and optical absorption", "method": {"name": "r²SCAN+rVV10 by independent particles, moved to HSE06's gap, without excitons, local fields, phonons or spin–orbit coupling", "program": "dft", "known_error": "In our tests on 54 crystals with direct gaps over 1.2 eV, it missed the refractive index measured below the gap by 3% on average, while Abbe numbers were about a quarter too high, and absorption near the edge was often only half the measured."}, "notes": ["If p, d or f levels of Bi and Te form a band edge, spin–orbit coupling mixes them, which can brighten a weak or forbidden transition, though not one that parity forbids, and can shrink the spread between polarisations. r²SCAN+rVV10 misplaces the f levels of La, so the transitions from or to them are unreliable.", "The onsets share the error of HSE06's gap. In our tests on 56 compounds of Tl, Pb or Bi, HSE06 without spin–orbit coupling missed the measured gap by 0.5 eV on average, and was usually too wide.", "Coordinates of k are in the reciprocal axes of the conventional cell.", "The remaining notes are on the crystal's structure and ground state.", "Without spin–orbit coupling, the gap in r²SCAN+rVV10 of a compound of Pb, Bi or Po can be far wider than the real one, as it is in PbTe and Bi₂Te₃.", "With spin–orbit coupling a gap in r²SCAN+rVV10 is usually too narrow, so it needn't be nearer the real one than the gap without."], "caution": "Some of these results are doubtful; see the notes after them.", "values": {"refractive_index_at_long_wavelengths": 3.03, "electronic_permittivity": 9.2, "refractive_index_at_589_nm": 3.75, "refractive_index_at_589_nm_by_polarisation": {"nearly perpendicular to the ab plane": 3.44, "at 5° from a": 3.78, "along b": 4.01}, "birefringence_at_long_wavelengths": 0.25, "birefringence_at_589_nm": 0.568, "abbe_number": null, "onset_of_direct_absorption_at_1_per_μm_eV": 2.18, "onset_above_band_gap_eV": 0.4, "onset_of_direct_absorption_at_10_per_μm_eV": 2.53, "direct_absorption_at_589_nm_per_μm": 0.19, "efficiency_of_an_ideal_solar_cell_0.5_μm_thick_by_direct_absorption_percent": 15.0}, "structure": {"cell": {"a": 7.867, "b": 4.541, "c": 7.892, "beta": 109.42}, "sites": [["Na", "1a", 0, 0, 0], ["Na", "1e", 0.5, 0.5, 0], ["La", "1f", 0, 0.5, 0.5], ["Bi", "1g", 0.5, 0, 0.5], ["Te", "2m", 0.2544, 0, 0.745], ["Te", "2n", 0.2592, 0.5, 0.2574]], "relaxed_in": "r²SCAN+rVV10", "starting_structure": "a calculated one from the Alexandria database"}, "ground_state": {"method": "r²SCAN+rVV10", "program": "dft", "energy_above_hull_meV_per_atom": 11, "magnetic_order": "none"}, "notes_on_the_results": {"notes": ["Every transition is moved up by 0.29 eV, which makes the least direct gap 2.05 eV, as in HSE06. The band gap in HSE06 is 1.79 eV, and without phonons nothing is absorbed between the two.", "The transition across r²SCAN+rVV10's least direct gap, at the zone-boundary point k = (0, 0, 0.5), is forbidden or nearly so: its Kane energy 2|p|²/m is under 0.01 eV. The first transition at that point whose mean Kane energy is 1 eV or more lies 0.40 eV higher.", "Some polarisation reaches 1 per μm at 2.16 eV, and at 2.34 eV all of them do, a spread of 0.19 eV. The first polarisation lies along b and the last nearly perpendicular to the bc plane, 90° apart.", "Up to 9 eV, the mean ε₂, smoothed by 0.1 eV, has peaks of 22 at 3.1 eV and 7.6 at 5.4 eV.", "Light of 589 nm lies above the direct gap, so the index there is the real part of a complex one, which we haven't tested and which can change fast with the wavelength. The mean index rises by 1.0557 from 656 to 486 nm, for an Abbe number of 2.6, which doesn't count, since the crystal absorbs at or near those wavelengths.", "Sunlight (AM1.5G) offers 20.0 mA/cm² above the band gap of 1.79 eV, of which a film 500 nm thick on a mirror, with no reflection at its front, absorbs 11.0 by direct transitions. With only the radiative loss of a perfect absorber with that gap, a film's efficiency would be 15.0%.", "Spin–orbit coupling, which is left out, narrows the least direct gap by 0.65 eV, and may move the onsets by as much. The absorption at 589 nm could then be much stronger. A solar cell's efficiency could be far from this one."]}, "run_times": {"this_property": ["HSE06 single point with band energies (8 atoms, 45 k-points, bands at 11 k-points): 13 s on 16 vCPUs (AMD EPYC).", "r²SCAN+rVV10 single point with independent-particle optics (8 atoms, 54 k-points, 113 bands, k·p interpolation between the k-points): 95 s on 4 vCPUs (Intel Xeon).", "r²SCAN+rVV10 single point with independent-particle optics (8 atoms, 54 k-points, 1 k-point for the optics, 29 empty bands): 39 s on 4 vCPUs (Intel Xeon).", "Together these used 12 vCPU-minutes."]}}